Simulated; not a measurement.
{"formula": "MgNi2Pt9", "space_group": "P4/mmm", "property": "plasma frequency and Fermi velocity", "method": {"name": "r²SCAN", "program": "The DFT code and BoltzTraP2 26.3.1", "known_error": "In our tests on 28 metals, its plasma frequencies missed the measured ones by 13% in the median and were mostly too high, most of all in the magnets Fe and FeSn, at 1.7 and 2.6 times the measured."}, "notes": ["BoltzTraP2 interpolated the bands from 2669 irreducible k-points. The sums over the Fermi surface are at 300 K, without spin–orbit coupling. The plasma frequency is Drude's, unscreened. All electrons are taken to have one mean free path λ, which isn't calculated. Correlations that make electrons heavier are left out.", "These are the figures of the magnetic order that is given, and can change much with that order.", "The remaining notes are on the crystal's structure and ground state.", "r²SCAN can give a metal moments that are too large, or that the real one lacks, and can choose the wrong order."], "structure": {"cell": {"a": 3.871, "c": 11.658}, "sites": [["Mg", "1a", 0, 0, 0], ["Ni", "2g", 0, 0, 0.3381], ["Pt", "1c", 0.5, 0.5, 0], ["Pt", "2e", 0, 0.5, 0.5], ["Pt", "2h", 0.5, 0.5, 0.3349], ["Pt", "4i", 0, 0.5, 0.1717]], "relaxed_in": "r²SCAN", "starting_structure": "a calculated one from the Alexandria database"}, "values": {"plasma_frequency_eV": 4.17, "rms_fermi_velocity_1e5_m_per_s": 3.09, "resistivity_times_mean_free_path_1e-16_ohm_m2": 9.63, "lowest_plasma_frequency_eV": 3.54, "highest_plasma_frequency_eV": 4.45, "resistivity_times_mean_free_path_along_best_axis_1e-16_ohm_m2": 8.43, "resistivity_times_mean_free_path_along_worst_axis_1e-16_ohm_m2": 13.5}, "ground_state": {"method": "r²SCAN", "program": "dft", "energy_above_hull_meV_per_atom": 13, "magnetic_order": "antiferromagnetic"}, "notes_on_the_results": {"notes": ["The plasma frequency is 4.45 eV in the ab plane and 3.54 along c, with a root mean square of 4.17. On their own k-mesh, these sums have 1.02 states per eV and atom at the Fermi level.", "The resistivity times λ is 8.43 × 10⁻¹⁶ Ω m² in the ab plane and 13.5 along c, with a harmonic mean of 9.63."]}, "run_times": {"this_property": ["r²SCAN single point with band energies, 32 runs (24 atoms, 243 k-points, spin-polarised): from 49 s (bands at 30 k-points) to 3.0 min (bands at 183 k-points) on 16 vCPUs (AMD EPYC), summing to 59 min.", "BoltzTraP2, band interpolation and Boltzmann transport, 6 runs (24 atoms): from 6 s (42 bands, 30 irreducible k-points) to 1.8 min (46 bands, 2,669 irreducible k-points) on 4 vCPUs (AMD EPYC), summing to 2.7 min.", "Together these used 16 vCPU-hours."]}}